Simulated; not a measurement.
{"formula": "Fe2Pd3Pt2", "space_group": "Cmmm", "property": "magnetic ground state among collinear orders", "method": {"name": "r²SCAN", "program": "dft", "known_error": "On metals of V to Ni other than oxides and halides in our tests, it told rightly whether a magnet has a net moment or is an antiferromagnet in 82 of 96, made strong magnets' net moments 14% too large on average, and gave moments to 13 of 22 that have no magnetic order. Its competing phases and elements may have used any of our builds. Put on one zero, their energies agreed within 0.13 meV per atom in nine of ten, but about one magnetic run in fifty ended in another state."}, "notes": ["The moments are spins alone, and a site's is that within a sphere whose radius is about 0.4 of its atom's shortest bond.", "A label such as Pd1 counts that element's sites, in the structure's order.", "The values with spin–orbit coupling rest on a further run, with no atom moved and the spins started along c. All the others leave it out.", "r²SCAN puts the magnetic metals Cr, Fe and Co too low in energy beside many of their compounds, so one that has been made can seem unstable, most of all where that element is among its competing phases.", "Plain r²SCAN's moments in the antiferromagnetic metals that we tested were about right where the measured ones are large, but 1 to 2 μB too high where those are about 2 μB or less. Plain r²SCAN also gives moments, small or large, to many metals that have no magnetic order."], "caution": "Some of these results are doubtful; see the notes after them.", "values": {"magnetic_order": "antiferromagnetic", "kind_of_order_is_decided_in_this_method": true, "net_moment_μB_per_formula_unit": 0.0, "site_moments_μB": {"Fe": [3.34, -3.34], "Pd1": [0.13, -0.13], "Pd2": [0.35, -0.35], "Pt": [0.27, -0.27]}, "with_spin_orbit": {"sizes_of_spin_moments_μB": {"Fe": 3.33, "Pd": {"from": 0.15, "to": 0.36}, "Pt": 0.26}}, "without_it_on_the_same_k_points": {"sizes_of_spin_moments_μB": {"Fe": 3.34, "Pd": {"from": 0.15, "to": 0.36}, "Pt": 0.27}}, "list_of_orders": [{"order": "the ground state's order (spins opposed in none of the Fe–Fe pairs at 2.73 Å, none at 2.75 Å, 1/3 at 6.10 Å, none at 6.14 Å and none at 7.67 Å)", "energy_meV_per_magnetic_atom": -15.1}, {"order": "spins opposed in none of the Fe–Fe pairs at 2.73 Å, none at 2.75 Å, 1/3 at 6.10 Å, none at 6.14 Å and all at 7.67 Å", "energy_meV_per_magnetic_atom": -11.0}, {"order": "spins opposed in none of the Fe–Fe pairs at 2.73 Å, none at 2.75 Å, none at 6.10 Å, none at 6.14 Å and all at 7.67 Å", "energy_meV_per_magnetic_atom": -1.9}, {"order": "parallel spins", "energy_meV_per_magnetic_atom": 0}, {"order": "spins opposed in all of the Fe–Fe pairs at 2.73 Å, all at 2.75 Å, 5/6 at 6.10 Å, all at 6.14 Å and none at 7.67 Å", "energy_meV_per_magnetic_atom": 90}]}, "structure": {"cell": {"a": 2.726, "b": 27.305, "c": 2.74}, "sites": [["Fe", "4i", 0, 0.1409, 0], ["Pd", "2a", 0, 0, 0], ["Pd", "4j", 0, 0.4251, 0.5], ["Pt", "4j", 0, 0.2939, 0.5]], "relaxed_in": "r²SCAN", "starting_structure": "a calculated one from the Alexandria database"}, "ground_state": {"method": "r²SCAN", "program": "dft", "energy_above_hull_meV_per_atom": 55}, "notes_on_the_results": {"notes": ["By their coarse meshes of k-points, the list's energies can be several meV off.", "Spins are parallel out to 5.48 Å, and opposed in 1/5 of the Fe–Fe pairs at 6.11 Å and in all at 6.70 Å. The spins form (010) layers 6.0 to 7.7 Å apart, two up and two down.", "This is the lowest state found from 15 collinear starts. The list's distances and energies, per Fe, are from rougher runs with fewer k-points, on the structure relaxed from parallel spins. With the two compared states relaxed and with the full k-points, this state lies 14.5 meV per Fe below parallel spins. The list leaves out further states, from +97 up."]}}